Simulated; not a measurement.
{"formula": "InP", "space_group": "F-43m", "property": "a dopant's or impurity's charge states, levels and formation energy", "of": {"defect": "C on In's site"}, "series": ["Guests on In's site in InP (F-43m)", "C on In's site in different crystals"], "results": {"r²SCAN+rVV10": {"method": {"name": "r²SCAN+rVV10 supercell at one k-point, searched from several starting structures in PBEsol, corrected for its size, and set against HSE06's band edges, with the energies of the states that are stable or nearly so from a larger supercell of 128 atoms at four k-points", "program": "VASP 6.6.1 for the supercells and the alignment of the band edges, and our DFT code for the host's permittivities, gap in HSE06 and competing phases, with our own scripts for the search, the relaxations and the size correction", "known_error": "As it's run here, 16 levels of single donors were 0.12 eV from measured ones on average, or 39% of their mean depth. It gave no value for 4 more, which may be the harder ones. The tests of the method as it's run here weren't blind: the calculation, and our rules for which values count, were refined after results on those cases had been seen, though nothing was fitted to them. With earlier builds and no larger supercell, a blind test missed our pass mark on 20 donors, whose depths were 0.15 eV from measured ones on average (75% of the mean depth). Formation energies were checked only for 8 interstitial 3d metals in Si, and were 0.43 eV (16%) from measured ones on average, and mostly too low.", "formation_energies": "They are VASP's, all raised by 0.03 eV, which is our DFT code's difference from it on single points at a charge of +1, each with its own elements. That is because VASP's PAW files here are lighter."}, "values": {"host_band_gap_in_HSE06_eV": 1.42, "stable_charges": [1, 0, -1], "transition_levels": [{"charges": "+1/0", "above_valence_band_eV": 0.88, "below_conduction_band_eV": 0.54}, {"charges": "0/-1", "above_valence_band_eV": 1.25, "below_conduction_band_eV": 0.17}], "formation_energy_with_fermi_level_at_valence_band_top_eV": {"+1": 3.41, "0": 4.28, "-1": 5.53, "-2": 7.34, "-3": 9.26}, "formation_energy_with_fermi_level_in_mid_gap_eV": 4.11, "growth_for_these_energies": {"favours_the_defect": "most", "chemical_potentials_from_elements_at_0_K_eV": {"C": 0.0, "In": -0.71}, "in_equilibrium_with": ["elemental C", "elemental P"]}, "unpaired_electrons": {"+1": 0, "0": 1, "-1": 0}, "capture_of_a_carrier": {"check_of_the_relaxation_energy": {"method": "r²SCAN+rVV10 in VASP, on its own structures, corrected for each cell's size", "in_the_first_supercell_at_one_k_point_eV": 0.19, "in_128_atoms_with_four_k_points_eV": 0.52}, "doubt": "In r²SCAN+rVV10 a larger supercell with four k-points makes the relaxation energy 174% higher. Neither cell's value is known to be right. This capture's own is the first cell's, so it and the distance, Huang–Rhys factor, barrier and emission that go with it can't be trusted. The zero-phonon line doesn't depend on it.", "charge_before": 0, "captures": "hole", "zero_phonon_line_eV": 0.87, "relaxation_energy_eV": 0.19, "mean_phonon_energy_meV": null, "huang_rhys_factor": null, "classical_barrier_to_nonradiative_capture_eV": null, "emission_peak_if_radiative_eV": null, "emission_width_at_300_K_eV": null}}, "bader_charges": {"method": "Bader's partition of r²SCAN+rVV10's density in our DFT code, on VASP's structures and spins, in units of e. They are usually much smaller than formal charges.", "by_the_cell's_charge": {"+1": {"guest": -0.94, "atom_that_it_replaces": 0.97, "nearest_neighbours": [{"element": "P", "count": 4, "mean_charge": -0.38, "in_the_perfect_crystal": -0.97}]}, "0": {"guest": -1.51, "atom_that_it_replaces": 0.97, "nearest_neighbours": [{"element": "P", "count": 3, "mean_charge": -0.12, "in_the_perfect_crystal": -0.97}]}, "−1": {"guest": -1.72, "atom_that_it_replaces": 0.97, "nearest_neighbours": [{"element": "P", "count": 3, "mean_charge": -0.06, "in_the_perfect_crystal": -0.97}]}}}, "second_code": {"method": "Our DFT code repeated the stable states in r²SCAN+rVV10 as single points on VASP's structures and spins, with its own PAW files and its own energies of the elements. It then searched each for a lower electronic state, with the spin free and the atoms held. The structures, the band edges, any change in a larger supercell and any hydrogen-like estimate are taken from the first calculation, so those aren't checked.", "levels_above_valence_band": {"(+1/0)": {"VASP_eV": 0.88, "dft_eV": 0.9, "difference_as_percent_of_the_gap": 1.8}, "(0/−1)": {"VASP_eV": 1.25, "dft_eV": 1.25, "difference_as_percent_of_the_gap": -0.1}}, "formation_energy_from_the_elements_in_mid_gap": {"VASP_eV": 4.79, "dft_eV": 4.82, "difference_as_percent": 0.6}, "search_by_charge": {"+1": "It found no state more than 0.05 eV lower.", "0": "It found no state more than 0.05 eV lower.", "−1": "It found no state more than 0.05 eV lower."}}, "g0w0": {"method": "Our DFT code ran G₀W₀ from r²SCAN, without spin–orbit coupling, on the host's own cell, with a k-mesh of 4×4×4, and on the defect's closed shells, with the supercell's 54 sites and one k-point. A closed shell's quasiparticle gives the level with the atoms held, and our own code corrects that for the cell's size, taking its charge as a point. VASP's energy of the relaxation that follows is added where an electron leaves, and subtracted where one arrives. A level that takes several electrons at once is the mean of its steps. These levels weren't converged in the cell's size or checked against measurements, and a d or f level can depend strongly on the functional from which G₀W₀ starts.", "host's_gap_eV": 1.41, "levels": {"(+1/0)": {"r²SCAN+rVV10's_level_as_percent_of_HSE06's_gap": 62, "G₀W₀'s_level_above_its_valence_band_eV": 0.99, "as_percent_of_its_gap": 70, "steps": [{"from_charge": 1, "to_charge": 0, "G₀W₀'s_level_with_the_atoms_held_eV": 1.17, "r²SCAN+rVV10's_relaxation_energy_eV": 0.41, "change_in_a_larger_supercell_eV": 0.24}]}, "(0/−1)": {"r²SCAN+rVV10's_level_as_percent_of_HSE06's_gap": 88, "G₀W₀'s_level_above_its_valence_band_eV": 1.33, "as_percent_of_its_gap": 95, "steps": [{"from_charge": -1, "to_charge": 0, "G₀W₀'s_level_with_the_atoms_held_eV": 0.92, "r²SCAN+rVV10's_relaxation_energy_eV": 0.2, "further_fall_to_the_orientation_as_found_eV": 0.08, "note": "That relaxation is to the final state as relaxed again from its copy nearest the initial structure. The further fall is probably an artefact of this supercell and its k-point. It enters the level as a relaxation does, since the larger supercell's change counts from the orientation as found.", "change_in_a_larger_supercell_eV": 0.13}]}}}}, "HSE06": {"method": {"name": "HSE06 supercell at one k-point, with the atoms relaxed from where r²SCAN+rVV10 left them after a search in PBEsol, and corrected for its size, with r²SCAN+rVV10's changes of energy in a larger supercell of 128 atoms at four k-points", "program": "Our DFT code, after the semilocal runs in VASP 6.6.1, with our own scripts for the search, the relaxations and the size correction", "known_error": "As it's run here, 19 levels of single donors were 0.10 eV from measured ones on average, or 32% of their mean depth. It gave no value for 1 more, which may be the harder ones. The tests of the method as it's run here weren't blind: the calculation, and our rules for which values count, were refined after results on those cases had been seen, though nothing was fitted to them. With an earlier build of VASP, no larger supercell and the atoms held, a blind test missed our pass mark on 20 donors, whose depths were 0.13 eV from measured ones on average (59% of the mean depth)."}, "values": {"host_band_gap_eV": 1.41, "stable_charges": [1, 0, -1], "transition_levels": [{"charges": "+1/0", "above_valence_band_eV": 1.03, "below_conduction_band_eV": 0.39}, {"charges": "0/-1", "above_valence_band_eV": 1.32, "below_conduction_band_eV": 0.1}], "capture_of_a_carrier": {"check_of_the_relaxation_energy": {"method": "r²SCAN+rVV10 in VASP, on its own structures, corrected for each cell's size", "in_the_first_supercell_at_one_k_point_eV": 0.19, "in_128_atoms_with_four_k_points_eV": 0.52}, "doubt": "In r²SCAN+rVV10 a larger supercell with four k-points makes the relaxation energy 174% higher. Neither cell's value is known to be right. This capture's own is the first cell's, so it and the distance, Huang–Rhys factor, barrier and emission that go with it can't be trusted. The zero-phonon line doesn't depend on it.", "charge_before": 0, "captures": "hole", "zero_phonon_line_eV": 1.03, "relaxation_energy_eV": 0.43, "mean_phonon_energy_meV": null, "huang_rhys_factor": null, "classical_barrier_to_nonradiative_capture_eV": null, "emission_peak_if_radiative_eV": null, "emission_width_at_300_K_eV": null}}}, "DD-RSH-CAM": {"method": {"name": "DD-RSH-CAM supercell at one k-point, with the atoms relaxed from where r²SCAN+rVV10 left them after a search in PBEsol, and corrected for its size, with r²SCAN+rVV10's changes of energy in a larger supercell of 128 atoms at four k-points", "program": "Our DFT code, after the semilocal runs in VASP 6.6.1, with our own scripts for the search, the relaxations and the size correction", "known_error": "As it's run here, 20 levels of single donors were 0.15 eV from measured ones on average, or 50% of their mean depth, and mostly too deep. The tests of the method as it's run here weren't blind: the calculation, and our rules for which values count, were refined after results on those cases had been seen, though nothing was fitted to them. With an earlier build of VASP, no larger supercell and the atoms held, a blind test missed our pass mark on 17 donors, whose depths were 0.19 eV from measured ones on average (79% of the mean depth)."}, "values": {"host_band_gap_eV": 1.45, "stable_charges": [1, 0, -1], "transition_levels": [{"charges": "+1/0", "above_valence_band_eV": 1.07, "below_conduction_band_eV": 0.38}, {"charges": "0/-1", "above_valence_band_eV": 1.37, "below_conduction_band_eV": 0.08}], "capture_of_a_carrier": {"check_of_the_relaxation_energy": {"method": "r²SCAN+rVV10 in VASP, on its own structures, corrected for each cell's size", "in_the_first_supercell_at_one_k_point_eV": 0.19, "in_128_atoms_with_four_k_points_eV": 0.52}, "doubt": "In r²SCAN+rVV10 a larger supercell with four k-points makes the relaxation energy 174% higher. Neither cell's value is known to be right. This capture's own is the first cell's, so it and the distance, Huang–Rhys factor, barrier and emission that go with it can't be trusted. The zero-phonon line doesn't depend on it.", "charge_before": 0, "captures": "hole", "zero_phonon_line_eV": 1.07, "relaxation_energy_eV": 0.41, "mean_phonon_energy_meV": null, "huang_rhys_factor": null, "classical_barrier_to_nonradiative_capture_eV": null, "emission_peak_if_radiative_eV": null, "emission_width_at_300_K_eV": null}}}}, "formation_energy_from_the_elements_in_mid_gap": {"about": "The guest comes from its element at 0 K, and any atom that it replaces returns to its own, so no compound limits their chemical potentials. The Fermi level is in the middle of HSE06's gap, and each method has its own lowest charge there. The elements have r²SCAN's structures and magnetic orders in each method, but for weak moments and moves worth under 0.05 eV, and any change that r²SCAN found in a larger supercell is added in each. Unless it's noted otherwise, the r²SCAN and rev-vdW-DF2 values are VASP's, shifted by our DFT code's difference from it on single points in r²SCAN. The HSE06 value comes from the same code and supercells as its levels, with no dispersion forces. The rev-vdW-DF2 value comes from single points in VASP on r²SCAN's structures and spins, at each charge within 0.5 eV of the lowest in r²SCAN. HSE06's and rev-vdW-DF2's formation energies haven't been checked against measurements.", "r²SCAN+rVV10": {"program": "VASP, shifted towards our DFT code", "charge": 1, "energy_eV": 4.82}, "HSE06": {"program": "our DFT code", "charge": 1, "energy_eV": 4.85, "by_charge_with_fermi_level_at_valence_band_top_eV": {"+1": 4.14, "0": 5.17, "−1": 6.49}}, "rev-vdW-DF2": {"program": "VASP, shifted towards our DFT code", "charge": 1, "energy_eV": 3.95}, "agreement": {"on_the_sign": "they agree", "spread_eV": 0.9, "spread_as_percent_of_the_mean_size": 20}}, "explaining_quantities": {"about": "These are for the first supercell, and the charges that came out stable, except those whose energy is only an estimate. Each functional relaxes from the last one's structure, and stops once it's predicted to gain under 8 meV more (16 in r²SCAN, after its first step), so distances may be a few hundredths of an Å off its own minimum, or still the last one's. One k-point can split bonds that should be equal, by as much as 6% for a soft centre in a narrow gap, and so a splitting of that size doesn't show a real distortion. A guest's move off its site may be false too. Orbitals are Kohn–Sham ones at the supercell's one k-point, which misses the band edges, and count from that functional's own valence-band top with no correction for the cell's charge, so they aren't transition levels. The nearest atoms needn't all be bonded.", "host_band_edges_on_r²SCAN+rVV10's_structure_with_the_mean_potentials_aligned": {"r²SCAN+rVV10": {"valence_band_top_eV": 0.0, "conduction_band_bottom_eV": 1.07}, "HSE06": {"valence_band_top_eV": -0.24, "conduction_band_bottom_eV": 1.18}}, "host_static_permittivity_in_r²SCAN_principal_values": [12.5, 12.5, 12.5], "r²SCAN+rVV10": {"moments_and_shares": "within VASP's atomic spheres", "nearest_atoms_of_the_replaced_atom_Å": {"P": [2.55, 2.55, 2.55, 2.55]}, "by_charge": {"+1": {"nearest_atoms_Å": {"P": [1.99, 1.99, 2.01, 2.02]}, "guest_off_its_site_Å": 0.04, "largest_move_of_a_host_atom_Å": 0.55, "the_cell's_moment_μB": 0, "highest_filled_orbital": {"eV": -0.14, "percent_on_the_guest": 0}, "lowest_empty_orbital": {"eV": 0.86, "percent_on_the_guest": 17}}, "0": {"nearest_atoms_Å": {"P": [1.84, 1.86, 1.87, 3.11]}, "largest_move_of_a_host_atom_Å": 0.57, "the_cell's_moment_μB": 1, "moment_on_the_guest_μB": 0.33, "highest_filled_orbital": {"eV": 0.35, "percent_on_the_guest": 26}, "lowest_empty_orbital": {"eV": 1.26, "percent_on_the_guest": 32}}, "-1": {"nearest_atoms_Å": {"P": [1.82, 1.82, 1.85, 3.35]}, "guest_off_its_site_Å": 0.93, "largest_move_of_a_host_atom_Å": 0.59, "the_cell's_moment_μB": 0, "highest_filled_orbital": {"eV": 0.5, "percent_on_the_guest": 26}, "lowest_empty_orbital": {"eV": 1.33, "percent_on_the_guest": 18}}}}, "HSE06": {"moments_and_shares": "Hirshfeld's and Voronoi's, in our DFT code", "nearest_atoms_of_the_replaced_atom_Å": {"P": [2.55, 2.55, 2.55, 2.55]}, "by_charge": {"+1": {"nearest_atoms_Å": {"P": [2.0, 2.0, 2.02, 2.02]}, "guest_off_its_site_Å": 0.03, "largest_move_of_a_host_atom_Å": 0.55, "the_cell's_moment_μB": 0, "highest_filled_orbital": {"eV": -0.18, "percent_on_the_guest": 1}, "lowest_empty_orbital": {"eV": 1.35, "percent_on_the_guest": 10}}, "0": {"nearest_atoms_Å": {"P": [1.85, 1.86, 1.87, 3.13]}, "largest_move_of_a_host_atom_Å": 0.56, "the_cell's_moment_μB": 1, "moment_on_the_guest_μB": 0.44, "highest_filled_orbital": {"eV": 0.33, "percent_on_the_guest": 22}, "lowest_empty_orbital": {"eV": 1.62, "percent_on_the_guest": 31}}, "-1": {"nearest_atoms_Å": {"P": [1.82, 1.82, 1.85, 3.35]}, "guest_off_its_site_Å": 0.92, "largest_move_of_a_host_atom_Å": 0.59, "the_cell's_moment_μB": 0, "highest_filled_orbital": {"eV": 0.6, "percent_on_the_guest": 25}, "lowest_empty_orbital": {"eV": 1.78, "percent_on_the_guest": 12}}}}, "DD-RSH-CAM": {"moments_and_shares": "Hirshfeld's and Voronoi's, in our DFT code", "nearest_atoms_of_the_replaced_atom_Å": {"P": [2.55, 2.55, 2.55, 2.55]}, "by_charge": {"+1": {"nearest_atoms_Å": {"P": [1.99, 1.99, 2.01, 2.02]}, "guest_off_its_site_Å": 0.04, "largest_move_of_a_host_atom_Å": 0.55, "the_cell's_moment_μB": 0, "highest_filled_orbital": {"eV": -0.17, "percent_on_the_guest": 1}, "lowest_empty_orbital": {"eV": 1.39, "percent_on_the_guest": 10}}, "0": {"nearest_atoms_Å": {"P": [1.85, 1.86, 1.87, 3.1]}, "largest_move_of_a_host_atom_Å": 0.56, "the_cell's_moment_μB": 1, "moment_on_the_guest_μB": 0.45, "highest_filled_orbital": {"eV": 0.31, "percent_on_the_guest": 21}, "lowest_empty_orbital": {"eV": 1.78, "percent_on_the_guest": 30}}, "-1": {"nearest_atoms_Å": {"P": [1.82, 1.82, 1.84, 3.33]}, "guest_off_its_site_Å": 0.92, "largest_move_of_a_host_atom_Å": 0.59, "the_cell's_moment_μB": 0, "highest_filled_orbital": {"eV": 0.57, "percent_on_the_guest": 24}, "lowest_empty_orbital": {"eV": 1.84, "percent_on_the_guest": 13}}}}}, "structure": {"host": {"relaxed_in": "r²SCAN+rVV10", "relaxed_by": "our DFT code", "cell": {"a": 5.886}, "sites": [["In", "4a", 0, 0, 0], ["P", "4c", 0.25, 0.25, 0.25]], "starting_structure": "a measured one from the Crystallography Open Database"}, "defect_in_r²SCAN+rVV10": {"supercell_vectors_Å": [[-8.829, 0.0, 8.829], [0.0, 8.829, 8.829], [-8.829, 8.829, 0.0]], "the_16_nearest_atoms_from_the_guest_by_charge_Å": {"+1": [["P", -1.17, -1.12, 1.16], ["P", 1.16, -1.12, -1.17], ["P", 1.15, 1.2, 1.14], ["P", -1.15, 1.19, -1.15], ["In", 0.03, -2.84, 2.87], ["In", 2.87, -2.84, 0.03], ["In", -0.04, -2.84, -2.88], ["In", -2.88, -2.84, -0.05], ["In", 2.87, 0.01, 2.87], ["In", 2.87, 0.1, -2.88], ["In", -2.88, 0.1, 2.87], ["In", -2.88, 0.01, -2.88], ["In", 2.86, 2.91, -0.05], ["In", -0.05, 2.91, 2.86], ["In", -2.87, 2.91, 0.04], ["In", 0.04, 2.91, -2.87]], "0": [["P", 0.88, -1.36, -0.89], ["P", 0.85, 0.9, 1.39], ["P", -1.41, 0.89, -0.84], ["P", -1.82, -1.76, 1.8], ["In", 2.54, -0.25, -2.55], ["In", 2.53, 2.58, 0.3], ["In", -0.33, 2.58, -2.53], ["In", 2.46, -3.16, 0.42], ["In", -0.44, -3.16, -2.47], ["In", 2.46, -0.37, 3.2], ["In", -3.21, -0.39, -2.46], ["In", -0.46, 2.49, 3.19], ["In", -3.21, 2.49, 0.46], ["P", 1.12, 1.18, -4.09], ["P", 4.09, 1.18, -1.14], ["P", 1.12, 4.13, -1.14]], "-1": [["P", 0.8, -0.75, -1.45], ["P", -1.46, -0.75, 0.8], ["P", 0.75, 1.52, 0.74], ["P", -1.9, 1.99, -1.91], ["In", -0.4, -2.4, 2.45], ["In", 2.46, -2.4, -0.41], ["In", 2.43, 0.49, 2.42], ["In", -3.33, -2.24, -0.49], ["In", -0.49, -2.25, -3.33], ["In", 2.25, 0.54, -3.35], ["In", -3.35, 0.53, 2.26], ["In", -0.56, 3.34, 2.27], ["In", 2.27, 3.35, -0.57], ["P", 1.02, -3.94, 1.02], ["P", 1.02, -0.96, 3.97], ["P", 3.98, -0.96, 1.02]]}}}, "notes": {"on all the methods": ["Charges from +1 to −3 were calculated, in a supercell of 54 atoms whose images lie 12.5 Å apart. There, at one mean-value k-point, away from Γ, VASP relaxed 73 defect structures with PBEsol, and then, with r²SCAN+rVV10, the best at each charge that the defect held. A relaxation stops, often at its first step in the second functional, once it is predicted to gain under 4 meV more in the first or 8 meV in the second (16 after its first step), and that gain is counted. One that runs out of steps may have up to 50 meV left. The size correction (after Kumagai and Oba) uses a static permittivity of 12.5. Of the structures in PBEsol, 40 began from random distortions, at charges of +1, 0, −1 and −2. Where PBEsol left other forms near the best there, the lowest few were relaxed in r²SCAN+rVV10 too. Last, two in PBEsol began from the best structure of a nearby charge. That stage, with its finds carried to nearby charges, lowered the first supercell's own state by 0.25 eV at 0 and 0.35 eV at −1.", "Only the nearest neighbours are listed, so longer bonds may be left out.", "Every value leaves out spin–orbit coupling, which in r²SCAN+rVV10 narrows the host's gap by 0.03 eV (3%).", "The host was relaxed with its symmetry kept. On a coarser k-mesh that both codes took, VASP's gap with the supercell's PAW files differs from our DFT code's in HSE06 by −0.004 eV (−0.2%), and in DD-RSH-CAM by −0.016 eV (−1.1%).", "DD-RSH-CAM's share of exact exchange comes from the electronic permittivity in r²SCAN, and wasn't made self-consistent. Fitted to the screening in the random-phase approximation on r²SCAN's bands, its inverse range is 1.20 Å⁻¹.", "The search can still miss a lower structure. In 91 settled defects of a random sample, twelve further random starting structures at each charge that they held lowered the least energy at some Fermi level by over 0.1 eV in 11, in r²SCAN's first supercell. The median of those falls was 0.4 eV (17% of the gap), and the largest 1.9 eV. Counting unstable charges too, 27 of 424 states fell by over 0.1 eV. This record's values include no such further random structures.", "At a charge of 0 and −1, the stage with random starts replaced the search's earlier state, for a gain of under 0.5 eV. That earlier state didn't go on to any larger supercell or hybrid, where it could be the lower. ", "To scale any error here, 0.1 eV is 7.1% of this crystal's gap in HSE06. The tests and other runs of ours that the methods' notes cite mostly used earlier builds of the programs."], "on r²SCAN+rVV10": ["Aligned by the mean electrostatic potential, HSE06's valence-band top lies 0.24 eV below r²SCAN+rVV10's, and its conduction-band bottom 0.11 eV above r²SCAN+rVV10's, whose gap is 1.07 eV with the supercell's settings. Unless it is said below, a deep level stays put while those edges move, so its depth changes by that edge's shift.", "With r²SCAN+rVV10, VASP also relaxed the states that are stable or nearly so in a larger supercell, of 128 atoms whose images lie 16.6 Å apart, and corrected them likewise. That changed their energies by −0.38 eV at +1, −0.13 eV at 0 and −0.01 eV at −1. In that cell they and the perfect crystal were last relaxed with four k-points in place of one, which by itself changed their energies by up to 0.06 eV. The results include those changes, while the structures and the relaxation that follows a capture are the first cell's. Any other charge takes the change of the nearest one that was repeated. Counting from the valence-band top, the first cell alone gave (+1/0) at 0.63 eV; (0/−1) at 1.12 eV. A still larger cell might move (+1/0), (0/−1) and the formation energy by up to as much again, either way.", "At a charge of +1, it has 4 P at 1.99 to 2.02 Å, where In had 4 P at 2.55 Å. At a charge of 0, with one unpaired electron and 53% of the atoms' spin on one C, it has 3 P at 1.84 to 1.87 Å, where In had 4 P at 2.55 Å (of which 1 P is now 3.11 Å away), and lies 0.6 Å off the site. At a charge of −1, it has 3 P at 1.82 to 1.85 Å, where In had 4 P at 2.55 Å (of which 1 P is now 3.35 Å away), and lies 0.9 Å off the site.", "At a charge of 0 the defect can capture a hole from the valence-band top, which frees 0.87 eV. The atoms then move, by 7.0 amu^½ Å in mass-weighted distance, and give 0.19 eV to phonons. Any error in HSE06's gap passes into these energies. So this capture's relaxation probably includes a step from one well to another, which one pair of parabolas doesn't describe, and no phonon energy, Huang–Rhys factor, barrier or width is given. In our tests of an earlier version of this method in GaN, emission peaks were 0.15 to 0.9 eV too low, or 4 to 26% of its gap. In r²SCAN+rVV10 a larger supercell with four k-points makes the relaxation energy 174% higher. Neither cell's value is known to be right. This capture's own is the first cell's, so it and the distance, Huang–Rhys factor, barrier and emission that go with it can't be trusted. The zero-phonon line doesn't depend on it.", "The chemical potentials rest on energies at 0 K in r²SCAN+rVV10, by our DFT code, of the elements, the host and any competing phases, each relaxed within its symmetry and searched for lower magnetic states in small cells. Those phases were picked from lists of known and predicted crystals by earlier calculations and learned potentials' estimates, so one may have been missed. Unmeasured cells that seem to be only the host with a little of the guest weren't counted."], "on HSE06": ["Our DFT code then relaxed the perfect cell and six of the defect's structures in HSE06, on the same lattice but without dispersion forces. The perfect cell's atoms hardly moved. The valence-band top is the perfect cell's highest level, moved by HSE06's step from its k-point to the true top, and the gap of 1.4 eV is HSE06's by our DFT code.", "At each structure's end our DFT code searched for a lower electronic state, with the net spin free. The atoms were held in that search, so it can miss a state that is lower only once they have moved. For the states that count it found none more than 0.03 eV lower.", "With r²SCAN+rVV10, VASP also relaxed the states that are stable or nearly so in a larger supercell, of 128 atoms whose images lie 16.6 Å apart, and corrected them likewise. That changed their energies by −0.38 eV at +1, −0.13 eV at 0 and −0.01 eV at −1. In that cell they and the perfect crystal were last relaxed with four k-points in place of one, which by itself changed their energies by up to 0.06 eV. HSE06 wasn't run in that cell, and its energies at those charges are given the same changes. A still larger cell might move a level by up to as much again, either way. Any other charge takes the change of the nearest one that was repeated.", "As the Fermi level rises through the gap, the defect's charge goes from +1 to 0, then −1. (+1/0) lies 1.03 eV above the valence-band top and 0.39 eV below the conduction-band bottom. (0/−1) lies 1.32 eV above the valence-band top and 0.10 eV below the conduction-band bottom.", "Counting from the valence-band top, the study from r²SCAN+rVV10's energies, in the same gap, has (+1/0) at 0.87 eV; (0/−1) at 1.25 eV.", "At a charge of +1, it has 4 P at 2.01 Å, where In had 4 P at 2.55 Å. At a charge of 0, with one unpaired electron and 43% of the atoms' spin on one C, it has 3 P at 1.86 Å, where In had 4 P at 2.55 Å (of which 1 P is now 3.13 Å away), and lies 0.6 Å off the site. At a charge of −1, it has 3 P at 1.82 to 1.85 Å, where In had 4 P at 2.55 Å (of which 1 P is now 3.35 Å away), and lies 0.9 Å off the site.", "The defect's own relaxation in HSE06 gained 0.00 eV at +1, 0.01 eV at 0, 0.01 eV at −1, 0.01 eV at −2 and 0.01 eV at −3.", "At a charge of 0 the defect can capture a hole from the valence-band top, which frees 1.03 eV. The atoms then move, by 7.1 amu^½ Å in mass-weighted distance, and give 0.43 eV to phonons. Any error in HSE06's gap passes into these energies. So this capture's relaxation probably includes a step from one well to another, which one pair of parabolas doesn't describe, and no phonon energy, Huang–Rhys factor, barrier or width is given. This hybrid's light, as it's calculated here, wasn't checked against measurement. In r²SCAN+rVV10 a larger supercell with four k-points makes the relaxation energy 174% higher. Neither cell's value is known to be right. This capture's own is the first cell's, so it and the distance, Huang–Rhys factor, barrier and emission that go with it can't be trusted. The zero-phonon line doesn't depend on it.", "The level (0/−1) lies so near the conduction-band bottom that the charge −1 may not be stable."], "on DD-RSH-CAM": ["Our DFT code then relaxed the perfect cell and six of the defect's structures in DD-RSH-CAM, on the same lattice but without dispersion forces. The perfect cell's atoms hardly moved. The valence-band top is the perfect cell's highest level, moved by DD-RSH-CAM's step from its k-point to the true top, and the gap of 1.5 eV is DD-RSH-CAM's by our DFT code. DD-RSH-CAM's share of exact exchange falls from 100% at short range to 10% at long range, which is the inverse of the crystal's electronic permittivity, and is half way between at 0.4 Å.", "At each structure's end our DFT code searched for a lower electronic state, with the net spin free. The atoms were held in that search, so it can miss a state that is lower only once they have moved. For the states that count it found none more than 0.03 eV lower.", "With r²SCAN+rVV10, VASP also relaxed the states that are stable or nearly so in a larger supercell, of 128 atoms whose images lie 16.6 Å apart, and corrected them likewise. That changed their energies by −0.38 eV at +1, −0.13 eV at 0 and −0.01 eV at −1. In that cell they and the perfect crystal were last relaxed with four k-points in place of one, which by itself changed their energies by up to 0.06 eV. DD-RSH-CAM wasn't run in that cell, and its energies at those charges are given the same changes. A still larger cell might move a level by up to as much again, either way. Any other charge takes the change of the nearest one that was repeated.", "As the Fermi level rises through the gap, the defect's charge goes from +1 to 0, then −1. (+1/0) lies 1.07 eV above the valence-band top and 0.38 eV below the conduction-band bottom. (0/−1) lies 1.37 eV above the valence-band top and 0.08 eV below the conduction-band bottom.", "Counting from the valence-band top, the study from r²SCAN+rVV10's energies, in HSE06's gap of 1.4 eV, has (+1/0) at 0.87 eV; (0/−1) at 1.25 eV. That puts (+1/0) 0.54 eV and (0/−1) 0.17 eV below HSE06's conduction-band bottom.", "At a charge of +1, it has 4 P at 1.99 to 2.02 Å, where In had 4 P at 2.55 Å. At a charge of 0, with one unpaired electron and 44% of the atoms' spin on one C, it has 3 P at 1.86 Å, where In had 4 P at 2.55 Å (of which 1 P is now 3.10 Å away), and lies 0.6 Å off the site. At a charge of −1, it has 3 P at 1.82 to 1.84 Å, where In had 4 P at 2.55 Å (of which 1 P is now 3.33 Å away), and lies 0.9 Å off the site.", "The defect's own relaxation in DD-RSH-CAM gained 0.00 eV at +1, 0.01 eV at 0, 0.01 eV at −1, 0.01 eV at −2 and 0.01 eV at −3.", "At a charge of 0 the defect can capture a hole from the valence-band top, which frees 1.07 eV. The atoms then move, by 7.1 amu^½ Å in mass-weighted distance, and give 0.41 eV to phonons. Of that relaxation, 0.02 eV is the correction for the cell's size, mostly for the ions' polarisation beyond it. The motion and its forces are only those within the cell. Any error in DD-RSH-CAM's gap passes into these energies. So this capture's relaxation probably includes a step from one well to another, which one pair of parabolas doesn't describe, and no phonon energy, Huang–Rhys factor, barrier or width is given. This hybrid's light, as it's calculated here, wasn't checked against measurement. In r²SCAN+rVV10 a larger supercell with four k-points makes the relaxation energy 174% higher. Neither cell's value is known to be right. This capture's own is the first cell's, so it and the distance, Huang–Rhys factor, barrier and emission that go with it can't be trusted. The zero-phonon line doesn't depend on it.", "The level (0/−1) lies so near the conduction-band bottom that the charge −1 may not be stable."]}, "run_times": ["HSE06 single point, with a search for lower states, in our DFT code, 2 runs (54 atoms): 9 to 19 s each on one H200.", "HSE06 relaxation, with a search for lower states, in our DFT code, 7 runs (54 atoms): 13 to 33 s each on one H200.", "HSE06 band edges of the host in our DFT code (2 atoms): 5 s on 16 vCPUs (AMD EPYC).", "DD-RSH-CAM single point, with a search for lower states, in our DFT code, 2 runs (54 atoms): 10 to 18 s each on one H200.", "DD-RSH-CAM relaxation, with a search for lower states, in our DFT code, 7 runs (54 atoms): 14 to 36 s each on one H200.", "DD-RSH-CAM band edges of the host in our DFT code (2 atoms): 7 s on 16 vCPUs (AMD EPYC).", "HSE06 single point of a reference in our DFT code, 2 runs (1 to 4 atoms): 16 to 20 s each on 8 vCPUs (AMD EPYC).", "r²SCAN+rVV10 single point, with a search for lower states, in our DFT code, 4 runs (54 atoms): 27 to 100 s each on 8 vCPUs (AMD EPYC).", "r²SCAN+rVV10 single point of a reference in our DFT code, 2 runs (1 to 4 atoms): 3 to 4 s each on 8 vCPUs (AMD EPYC).", "G₀W₀ of the host in our DFT code (2 atoms): 13 s on 16 vCPUs (AMD EPYC).", "G₀W₀ of a doped supercell in our DFT code, 2 runs (54 atoms): 144 to 172 s each on 16 vCPUs (AMD EPYC)."]}